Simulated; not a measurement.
{"formula": "LaCuO2", "space_group": "R-3m", "property": "band gap under pressure", "method": {"name": "r²SCAN, from cells of slightly less and more volume with the shape and atoms relaxed, at 0 K", "program": "dft", "known_error": "In our tests of r²SCAN on nine mostly stiff crystals without moments, the gap's dE/d ln V was on average 1.0 eV from the measured one and its dE/dP 7 meV per GPa, though a soft crystal's error per GPa can be many times that."}, "notes": ["The remaining notes are on the crystal's structure and ground state.", "r²SCAN binds monovalent Cu in oxides too weakly against divalent Cu and the metal, by about 0.1 eV for each Cu atom in our test against measurement. So it makes Cu₂O unstable against CuO and Cu, though the real one is stable.", "r²SCAN puts Cu's and Ag's filled d levels too high, so such a compound's gap is typically 0.8 to 1.5 eV too narrow, and can close."], "caution": "Some of these results are doubtful; see the notes after them.", "structure": {"cell": {"a": 3.852, "c": 16.89}, "sites": [["La", "3a", 0, 0, 0], ["Cu", "3b", 0, 0, 0.5], ["O", "6c", 0, 0, 0.3937]], "relaxed_in": "r²SCAN", "starting_structure": "a measured one from the Crystallography Open Database"}, "values": {"gap_slope_with_pressure_meV_per_GPa": 2.9, "gap_slope_with_log_volume_eV": -0.31, "least_direct_gap_slope_with_log_volume_eV": 0.32, "hydrostatic_bulk_modulus_GPa": 107}, "measured": ["Measured: bulk modulus 154 GPa (delafossite, rhombohedral, powder, high-pressure XRD).", "Measured: bulk modulus 154 GPa (delafossite, powder, 298 K, 3rd-order Birch-Murnaghan fit, high-pressure XRD)."], "ground_state": {"method": "r²SCAN", "program": "dft", "energy_above_hull_meV_per_atom": 19, "band_gap_eV": 2.74, "magnetic_order": "none"}, "notes_on_the_results": {"notes": ["With 2% less and more volume (steps of 0.02 in ln V), and the shape and atoms relaxed, the pressure changes by +2.24 and −2.06 GPa, which is a bulk modulus of 107 GPa. Each 1% of volume changes a by 0.38% and c by 0.23%.", "The r²SCAN gap changes by +6 meV when squeezed and by −7 meV when stretched, so dE/d ln V is −0.31 eV and dE/dP is 2.9 meV per GPa.", "The least direct gap changes by −7 meV when squeezed and by +5 meV when stretched, so its dE/d ln V is 0.32 eV and its dE/dP is −3.0 meV per GPa.", "A slope of under 1 eV in the volume is within the method's error, so even its sign is unsure."]}, "run_times": {"this_property": ["r²SCAN relaxation in a fixed cell, 5 runs (4 atoms, 675 k-points): from 4 s (1 step) to 11 s (3 steps) on 4 vCPUs (AMD EPYC), summing to 39 s.", "r²SCAN single point with band energies, 3 runs (4 atoms, 196 k-points): from 2 s (bands at 36 k-points) to 2 s (bands at 37 k-points) on 4 vCPUs (AMD EPYC), summing to 6 s.", "Together these used 3.0 vCPU-minutes."]}}